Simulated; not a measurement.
{"formula": "NbS", "space_group": "P6_3/mmc", "property": "phonon spectrum", "method": {"name": "harmonic phonons by finite displacements in r²SCAN", "program": "Our DFT code for the forces and phonopy 4.13 for the interpolation, with our own scripts for the force constants and sums", "known_error": "In our tests of r²SCAN, 11 of 136 crystals with a measured structure had an imaginary mode, and in 7 crystals whose lowest mode was at 20i to 73i cm⁻¹, VASP's lay within 9 cm⁻¹ of it."}, "notes": ["The force constants are from frozen waves at 8 distinct wavevectors, on a superlattice that is at least 13 Å across.", "The electrons are smeared by 0.15 eV, which weakens any anomaly that comes from the Fermi surface.", "The zone's boundary is listed only where a wave doubles the cell.", "In a metal an imaginary mode can depend on the functional: in our test on a compound without moments, one of about 70i cm⁻¹ in r²SCAN was a real 75 in PBEsol.", "The k-points can move a metal's low modes far: in our tests a denser mesh raised one by half in one metal, and made a large imaginary one real in another.", "The dispersion's lines are in the reciprocal axes of the conventional cell, and run from Γ up to the wave that doubles the primitive cell. A point with * is interpolated, which is least sure for the lowest branches, and can make a real mode imaginary.", "A negative frequency is an imaginary one."], "caution": "Some of these results are doubtful; see the notes after them.", "structure": {"cell": {"a": 3.299, "c": 6.624}, "sites": [["Nb", "2a", 0, 0, 0], ["S", "2c", "1/3", "2/3", 0.25]], "relaxed_in": "r²SCAN", "starting_structure": "a measured one from the Crystallography Open Database"}, "values": {"has_imaginary_modes": true, "most_imaginary_frequency_cm-1": -95, "most_imaginary_at": "M", "highest_frequency_cm-1": 390, "optical_frequencies_at_gamma_cm-1": [146, 146, 189, 274, 310, 310, 311, 311, 379], "frequencies_at_zone_boundary_cm-1": {"M": [-95, -95, 52, 96, 154, 171, 287, 312, 313, 343, 366, 390], "L": [-57, -57, 91, 91, 185, 185, 311, 311, 312, 312, 374, 374], "A": [115, 115, 115, 115, 154, 154, 306, 306, 306, 306, 343, 343]}, "dispersion_cm-1": {"(ζ, 0, 0)": {"ζ = 0": [0, 0, 0, 146, 146, 189, 274, 310, 310, 311, 311, 379], "ζ = 1/8*": [50, 68, 99, 150, 152, 182, 274, 309, 314, 315, 321, 370], "ζ = 1/4": [72, 116, 133, 133, 149, 173, 285, 310, 317, 336, 344, 348], "ζ = 3/8*": [34, 54, 64, 120, 144, 171, 293, 311, 315, 337, 360, 373], "ζ = 1/2": [-95, -95, 52, 96, 154, 171, 287, 312, 313, 343, 366, 390]}, "(ζ, ζ, 0)": {"ζ = 0": [0, 0, 0, 146, 146, 189, 274, 310, 310, 311, 311, 379], "ζ = 1/6*": [105, 112, 121, 124, 159, 170, 293, 310, 322, 336, 346, 348], "ζ = 1/4": [40, 79, 130, 131, 152, 164, 306, 313, 315, 339, 353, 374], "ζ = 1/3*": [93, 93, 120, 120, 151, 160, 307, 307, 329, 352, 352, 370], "ζ = 1/2": [-95, -95, 52, 96, 154, 171, 287, 312, 313, 343, 366, 390]}, "(0, 0, ζ)": {"ζ = 0": [0, 0, 0, 146, 146, 189, 274, 310, 310, 311, 311, 379], "ζ = 1/8*": [33, 33, 47, 145, 145, 187, 281, 310, 310, 310, 310, 377], "ζ = 1/4*": [65, 65, 91, 140, 140, 182, 299, 308, 308, 309, 309, 371], "ζ = 3/8*": [92, 92, 127, 131, 131, 172, 307, 307, 307, 307, 321, 360], "ζ = 1/2": [115, 115, 115, 115, 154, 154, 306, 306, 306, 306, 343, 343]}}, "density_of_states": {"bin_width_cm-1": 20, "percent_of_modes": [0, 1, 2, 3, 5, 7, 7, 7, 8, 4, 0, 0, 0, 0, 6, 17, 10, 7, 9, 1], "percent_imaginary": 5.5}, "mean_frequency_cm-1": null, "zero_point_energy_meV_per_atom": null, "vibrational_entropy_J_per_K_mol_atoms": null, "isochoric_heat_capacity_J_per_K_mol_atoms": null}, "ground_state": {"method": "r²SCAN", "program": "our DFT code", "energy_above_hull_meV_per_atom": 79, "magnetic_order": "none"}, "notes_on_the_results": {"notes": ["The imaginary modes weren't calculated again with more k-points, although too few can make one where the bands are steep.", "There are imaginary modes at 3 of the 8 wavevectors that were calculated. The lowest calculated mode is 95i cm⁻¹ at M. It has 99% of its kinetic energy on Nb, and moves the atoms mostly perpendicular to c. Nb moves furthest. So the crystal, as calculated, would distort at 0 K, unless zero-point motion prevents it. Heat can make such a structure stable, which harmonic phonons can't show.", "The sums over the modes don't count as values, since they need every mode to be real. With every imaginary mode, which is 5.5% of all, taken as a real one of the same size, the sums over the zone give a mean frequency of 224 cm⁻¹, a zero-point energy of 41.7 meV per atom, and at 298 K an entropy of 28.9 and a heat capacity of 22.2 J/(K·mol of atoms). The lowest gap in the spectrum runs from 189 to 274 cm⁻¹."]}, "run_times": {"this_property": ["Our DFT code, r²SCAN single point (4 atoms, 4,000 k-points): 12 s on 4 vCPUs (AMD EPYC).", "Our DFT code, r²SCAN single point, 18 runs: from 26 s (4 atoms, 4,000 k-points) to 1.9 min (16 atoms, 1,000 k-points) on 16 vCPUs, summing to 20 min.", "phonopy, phonon spectrum and thermal properties from given force constants (4 atoms): 2 s on 4 vCPUs (Intel Xeon).", "phonopy, phonon density of states from given force constants (4 atoms): 1 s on 4 vCPUs (Intel Xeon).", "phonopy, phonon dispersion from given force constants (4 atoms): 1 s on 4 vCPUs (Intel Xeon).", "Together these used 5.4 vCPU-hours."]}}